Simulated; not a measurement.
{"formula": "Ni3RhGe4", "space_group": "Pm", "property": "plasma frequency and Fermi velocity", "method": {"name": "r²SCAN", "program": "The DFT code and BoltzTraP2 26.3.1", "known_error": "In our tests on 28 metals, its plasma frequencies missed the measured ones by 13% in the median and were mostly too high, most of all in the magnets Fe and FeSn, at 1.7 and 2.6 times the measured."}, "notes": ["BoltzTraP2 interpolated the bands from 496 irreducible k-points. The sums over the Fermi surface are at 300 K, without spin–orbit coupling. The plasma frequency is Drude's, unscreened. All electrons are taken to have one mean free path λ, which isn't calculated. Correlations that make electrons heavier are left out."], "values": {"plasma_frequency_eV": 3.92, "rms_fermi_velocity_1e5_m_per_s": 5.47, "resistivity_times_mean_free_path_1e-16_ohm_m2": 18.5, "lowest_plasma_frequency_eV": 2.83, "highest_plasma_frequency_eV": 4.55, "resistivity_times_mean_free_path_along_best_axis_1e-16_ohm_m2": 15.0, "resistivity_times_mean_free_path_along_worst_axis_1e-16_ohm_m2": 34.2}, "structure": {"cell": {"a": 5.405, "b": 3.414, "c": 5.981, "beta": 90}, "sites": [["Ni", "1a", 0, 0, 0], ["Ni", "1a", 0.4945, 0, 0.8931], ["Ni", "1b", 0.5049, 0.5, 0.5072], ["Rh", "1b", 0.0038, 0.5, 0.3881], ["Ge", "1a", 0.3174, 0, 0.275], ["Ge", "1a", 0.8054, 0, 0.6251], ["Ge", "1b", 0.1924, 0.5, 0.7808], ["Ge", "1b", 0.69, 0.5, 0.1074]], "relaxed_in": "r²SCAN", "starting_structure": "a calculated one from the Open Quantum Materials Database"}, "ground_state": {"method": "r²SCAN", "program": "dft", "energy_above_hull_meV_per_atom": 0, "magnetic_order": "none"}, "notes_on_the_results": {"notes": ["The plasma frequency is 4.55 eV along b, 4.17 at 3° from a and 2.83 at 3° from the normal to the ab plane, with a root mean square of 3.92. On their own k-mesh, these sums have 0.27 states per eV and atom at the Fermi level.", "The resistivity times λ is 15.0 × 10⁻¹⁶ Ω m² at 2° from a, 15.2 along b and 34.2 at 2° from the normal to the ab plane, with a harmonic mean of 18.5."]}, "run_times": {"this_property": ["r²SCAN single point with band energies, 3 runs (8 atoms, 400 k-points): from 15 s (bands at 496 k-points) to 20 s (bands at 320 k-points) on 16 vCPUs (AMD EPYC), summing to 52 s.", "BoltzTraP2, band interpolation and Boltzmann transport, 2 runs (8 atoms, 5 bands): 5 s (189 irreducible k-points) and 6 s (496 irreducible k-points) on 4 vCPUs (Intel Xeon).", "Together these used 15 vCPU-minutes."]}}